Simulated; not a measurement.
{"material": "amorphous SiO₂/largely crystalline HfO₂ with an oxide layer of 75% Pm and 25% Eu", "family": "dipole layers between amorphous silica and largely crystalline hafnia", "design": {"dopant": "Eu", "codopant": "Pm", "share": 75}, "added_cations_1e14_per_cm2": {"Eu": 1.81, "Pm": 5.44}, "method": "Learned potentials made this structure. NEP89 quenched the two films, and PET-MAD relaxed them, and then, with every mass set to 25 u, melted the middle of the stack at 5000 K, held it at 3200 K for 4.5 ps, cooled it to 1400 K in 9 ps and then to 100 K, and relaxed it. r²SCAN in VASP at 420 eV (PAW, Γ point, dipole correction) then relaxed it for up to 12 steps, towards 0.12 eV/Å. Atoms tagged 0 stayed where the potentials put them, and those tagged 2 moved as one body. A threshold shift is the vacuum step of a blank, which is the same stack with a layer of HfO₂, less this stack's. The learned potential is poor for open 4f shells, so it melted Y in place of Eu, and only the DFT relaxation tells the two apart. There Eu is trivalent, with its 4f electrons held in the core, so their levels are left out of the gap. The learned potential is poor for open 4f shells, so it melted La in place of Pm, and only the DFT relaxation tells the two apart. There Pm is trivalent, with its 4f electrons held in the core, so their levels are left out of the gap. Our DFT code has no PAW file of Eu, Gd or Yb with 4f in the core, so VASP calculated these cells. The undoped ones are our DFT code's.", "check_against_measurements": "This method missed its check: for six elements, differences between mean shifts were 0.32 V off, where 0.25 was allowed and predicting no change gives 0.44. That supports a large change's direction, and not its size. The other quantities are unchecked. No measured shift was compared for Eu. No measured shift was compared for Pm.", "limits": "There is no silicon channel, gate metal or fixed charge, and the layer was put at the interface by hand. The potentials have no explicit long-range electrostatics. PET-MAD's energies favour large dipoles more than r²SCAN's do, so it probably exaggerates differences between layers. The slab's free faces can set its gap. The melt's height is fixed by an assumed volume for each oxide, which the added thickness mostly repeats.", "note": "This is one small glass. Its step scatters from glass to glass by 0.6 to 1.2 V, depending on the layer, so only the mean of many is a prediction. A state's shares are of its weight inside VASP's PAW spheres, and another division would give other shares.", "caution": "Some of these results are doubtful; see the notes after them.", "zero_of_the_shifts": "The blank only adds HfO₂ to HfO₂, which should shift nothing, yet its vacuum step lies 0.26 ± 0.05 V from that of the stack with no layer, for an unknown cause. So the zero of these shifts is unsure by about that much, and those from the blank were mostly more negative than the measured ones.", "threshold_shift_of_all_cells_V": {"mean": -0.5, "standard_error": 0.063, "cells": 128, "mean_from_the_stack_with_no_layer": -0.236}, "r2SCAN": {"vacuum_step_hafnia_less_silica_eV": -1.55, "slab_gap_eV": 4.05, "highest_filled_state_shares": {"O": 0.86, "Si": 0.0, "Hf": 0.02, "Pm": 0.08, "Eu": 0.03}, "lowest_empty_state_shares": {"O": 0.15, "Si": 0.0, "Hf": 0.84, "Pm": 0.0, "Eu": 0.01}, "threshold_shift_V": -0.272, "largest_force_left_eV_per_angstrom": 0.118, "dopants": {"Eu": {"effective_coordination_number": 5.83, "oxygen_bond_angstrom": 2.346, "share_of_its_oxygens_on_Si": 0.0, "share_of_its_oxygens_on_Hf": 0.92}, "Pm": {"effective_coordination_number": 5.66, "oxygen_bond_angstrom": 2.371, "share_of_its_oxygens_on_Si": 0.44, "share_of_its_oxygens_on_Hf": 0.7}}, "Si_O_Si_bridges": 42, "oxygens_on_one_Si": 12, "O_O_bonds": 0}, "structure_from_the_learned_potentials": {"cell_angstrom": [10.5, 10.5, 29.0], "elements": "O O Si O O O O O O Si Si Si Si O O Si O Si O O O Si Si O O Si O O Si O O O O Si O Si Si O O Si O O O O O O O O Si O O O Si O O O O Si Si Si Si O Si Si O O O O O Si O O Hf O O Hf O Hf Hf O O O Hf Hf O O Hf O Hf O Hf O O O Hf O Hf O O O O O Hf O O O O O O O O O O O O O O O O Hf O O Hf Hf O O O Hf O O Hf Hf O O O Hf O O Hf Hf O Hf Hf Hf O Pm O O O Pm O O Pm O O O O Eu Eu O Pm O Pm Pm", "tags": "11001001010010001110111011101010100111100110100101100101011000010011101021212121212121112222221211111221222211121111211111121122221122221221212211111111111111111111", "positions_angstrom": [[9.811, 3.404, 12.071], [2.698, 0.42, 12.321], [0.344, 5.976, 6.097], [9.718, 9.804, 5.286], [3.044, 6.595, 10.601], [4.152, 6.838, 7.784], [7.251, 0.693, 5.17], [7.213, 5.099, 11.776], [0.529, 8.757, 7.404], [7.381, 0.204, 11.146], [0.458, 9.596, 8.776], [3.5, 6.407, 6.357], [4.468, 7.386, 10.727], [6.832, 5.11, 6.647], [0.654, 3.058, 7.829], [5.507, 4.121, 6.516], [7.002, 10.358, 9.634], [9.304, 8.473, 11.128], [7.846, 5.487, 9.06], [6.113, 8.684, 7.79], [3.977, 5.08, 12.378], [4.172, 2.977, 9.122], [7.312, 6.05, 10.491], [4.323, 5.068, 5.9], [10.458, 8.173, 12.203], [1.602, 0.505, 11.142], [0.73, 9.604, 14.561], [5.189, 3.599, 8.024], [1.502, 1.958, 8.668], [5.562, 2.706, 5.644], [5.779, 6.591, 10.23], [8.28, 10.356, 7.373], [8.224, 1.621, 11.279], [6.818, 10.139, 8.056], [4.544, 0.043, 5.254], [0.308, 4.41, 12.901], [3.913, 6.5, 13.226], [6.131, 0.458, 12.087], [9.711, 8.986, 9.63], [5.759, 1.071, 5.807], [3.595, 9.379, 7.404], [4.358, 8.67, 9.777], [5.006, 2.363, 10.325], [9.48, 6.137, 7.027], [6.513, 4.968, 16.56], [8.721, 3.647, 7.377], [3.735, 7.748, 5.395], [1.552, 9.727, 10.089], [0.486, 8.895, 5.77], [1.628, 1.922, 10.295], [8.333, 7.218, 10.916], [1.92, 6.02, 6.575], [4.563, 8.34, 8.208], [7.7, 3.683, 14.452], [1.916, 9.595, 5.325], [3.244, 4.158, 9.84], [0.292, 7.362, 5.201], [5.016, 7.427, 15.646], [2.874, 5.054, 11.098], [8.717, 0.44, 5.902], [3.476, 9.358, 5.776], [0.119, 4.393, 5.618], [10.071, 3.192, 6.612], [9.498, 1.826, 12.302], [9.642, 1.796, 5.9], [0.574, 0.648, 8.4], [0.182, 0.767, 11.962], [3.074, 2.086, 8.251], [1.476, 4.745, 11.81], [8.234, 5.179, 7.514], [8.332, 9.59, 11.819], [5.866, 0.78, 7.403], [6.492, 5.678, 22.304], [6.932, 3.167, 19.66], [4.744, 6.792, 22.012], [2.803, 6.48, 18.312], [6.491, 4.306, 23.776], [4.922, 3.659, 19.641], [1.245, 3.015, 23.404], [8.306, 6.367, 18.425], [2.994, 4.306, 23.774], [6.483, 5.587, 20.105], [8.244, 8.265, 23.399], [9.364, 3.098, 15.519], [1.246, 9.52, 21.817], [4.989, 6.334, 14.452], [4.725, 9.409, 19.787], [9.94, 10.464, 20.142], [2.992, 5.678, 22.301], [2.993, 9.556, 23.776], [9.994, 0.432, 22.299], [9.993, 4.308, 23.776], [2.994, 1.865, 23.83], [6.494, 7.115, 23.828], [1.22, 9.532, 19.558], [1.245, 4.27, 21.82], [8.38, 4.681, 19.736], [1.147, 5.211, 18.108], [1.613, 7.215, 16.764], [2.482, 6.932, 13.763], [9.176, 1.522, 13.862], [8.242, 4.27, 21.821], [8.244, 3.014, 23.403], [10.088, 5.566, 20.297], [9.994, 1.867, 23.828], [2.993, 7.114, 23.826], [4.744, 1.543, 22.013], [9.994, 7.118, 23.827], [9.628, 7.61, 15.494], [9.524, 4.977, 16.226], [8.022, 9.784, 17.725], [8.242, 9.52, 21.816], [1.507, 0.204, 18.065], [10.405, 8.122, 18.789], [4.608, 10.268, 17.951], [2.802, 2.899, 19.342], [8.243, 6.794, 22.012], [4.505, 5.165, 18.487], [6.437, 0.058, 20.18], [10.306, 6.615, 17.243], [2.68, 5.516, 20.194], [0.706, 3.51, 14.206], [6.157, 9.578, 16.909], [6.493, 0.429, 22.303], [6.126, 8.194, 18.849], [9.798, 3.215, 19.347], [9.993, 9.558, 23.769], [1.245, 8.265, 23.4], [4.743, 9.516, 21.818], [1.245, 1.546, 22.013], [6.204, 6.239, 18.032], [3.205, 1.302, 18.017], [4.744, 4.268, 21.818], [6.494, 1.865, 23.829], [6.494, 9.556, 23.774], [4.744, 8.262, 23.402], [5.069, 2.381, 14.022], [8.243, 1.546, 22.012], [2.993, 0.429, 22.304], [1.174, 4.098, 19.75], [1.243, 6.795, 22.011], [0.628, 7.697, 14.007], [9.992, 5.68, 22.304], [4.744, 3.014, 23.401], [6.546, 0.384, 15.553], [7.895, 5.898, 14.62], [0.022, 1.533, 16.109], [4.588, 7.718, 12.327], [10.146, 5.777, 13.467], [6.151, 3.086, 12.152], [3.105, 0.196, 20.155], [3.274, 1.484, 16.067], [4.692, 0.158, 13.706], [5.02, 2.43, 18.058], [8.067, 2.288, 16.816], [2.965, 8.194, 19.358], [4.37, 6.998, 17.033], [6.054, 2.8, 15.994], [8.368, 8.579, 19.618], [4.648, 8.937, 15.324], [8.288, 1.423, 19.007], [6.603, 7.626, 16.147], [9.226, 10.239, 15.575], [1.648, 1.333, 14.515]]}, "structure_after_r2SCAN": {"cell_angstrom": [10.5, 10.5, 29.0], "elements": "O O Si O O O O O O Si Si Si Si O O Si O Si O O O Si Si O O Si O O Si O O O O Si O Si Si O O Si O O O O O O O O Si O O O Si O O O O Si Si Si Si O Si Si O O O O O Si O O Hf O O Hf O Hf Hf O O O Hf Hf O O Hf O Hf O Hf O O O Hf O Hf O O O O O Hf O O O O O O O O O O O O O O O O Hf O O Hf Hf O O O Hf O O Hf Hf O O O Hf O O Hf Hf O Hf Hf Hf O Pm O O O Pm O O Pm O O O O Eu Eu O Pm O Pm Pm", "tags": "11001001010010001110111011101010100111100110100101100101011000010011101021212121212121112222221211111221222211121111211111121122221122221221212211111111111111111111", "positions_angstrom": [[9.721, 3.247, 11.895], [2.635, 0.277, 12.289], [0.344, 5.976, 6.097], [9.718, 9.804, 5.286], [2.945, 6.48, 10.436], [4.152, 6.838, 7.784], [7.251, 0.693, 5.17], [7.119, 4.992, 11.777], [0.529, 8.757, 7.404], [7.295, 0.05, 11.158], [0.458, 9.596, 8.776], [3.5, 6.407, 6.357], [4.382, 7.242, 10.626], [6.832, 5.11, 6.647], [0.654, 3.058, 7.829], [5.507, 4.121, 6.516], [6.981, 10.256, 9.631], [9.285, 8.363, 11.121], [7.845, 5.425, 9.068], [6.113, 8.684, 7.79], [3.871, 4.855, 12.122], [4.124, 2.917, 9.026], [7.248, 5.961, 10.486], [4.323, 5.068, 5.9], [10.426, 7.974, 12.173], [1.631, 0.423, 11.041], [0.54, 9.342, 14.465], [5.189, 3.599, 8.024], [1.529, 1.942, 8.619], [5.562, 2.706, 5.644], [5.713, 6.457, 10.159], [8.28, 10.356, 7.373], [8.094, 1.499, 11.231], [6.818, 10.139, 8.056], [4.544, 0.043, 5.254], [0.227, 4.225, 12.746], [3.787, 6.231, 13.027], [6.013, 0.305, 12.035], [9.732, 8.961, 9.657], [5.759, 1.071, 5.807], [3.595, 9.379, 7.404], [4.344, 8.604, 9.781], [4.904, 2.334, 10.273], [9.48, 6.137, 7.027], [6.406, 4.657, 16.226], [8.721, 3.647, 7.377], [3.735, 7.748, 5.395], [1.614, 9.654, 10.004], [0.486, 8.895, 5.77], [1.738, 1.855, 10.245], [8.241, 7.161, 10.892], [1.92, 6.02, 6.575], [4.563, 8.34, 8.208], [7.619, 3.344, 14.157], [1.916, 9.595, 5.325], [3.081, 4.072, 9.595], [0.292, 7.362, 5.201], [4.874, 7.11, 15.331], [2.738, 4.924, 10.887], [8.717, 0.44, 5.902], [3.476, 9.358, 5.776], [0.119, 4.393, 5.618], [10.071, 3.192, 6.612], [9.432, 1.678, 12.148], [9.642, 1.796, 5.9], [0.574, 0.648, 8.4], [0.16, 0.672, 11.778], [3.081, 1.992, 8.118], [1.356, 4.614, 11.635], [8.234, 5.179, 7.514], [8.31, 9.488, 11.828], [5.866, 0.78, 7.403], [6.244, 5.156, 21.874], [6.644, 2.728, 19.21], [4.495, 6.27, 21.583], [2.579, 6.041, 17.869], [6.242, 3.783, 23.346], [4.595, 3.249, 19.212], [0.996, 2.493, 22.974], [8.062, 5.964, 18.116], [2.746, 3.784, 23.345], [6.202, 5.112, 19.7], [7.995, 7.743, 22.97], [9.228, 2.78, 15.302], [0.998, 8.998, 21.388], [4.909, 5.969, 14.191], [4.469, 8.968, 19.359], [9.72, 10.051, 19.738], [2.744, 5.156, 21.872], [2.744, 9.033, 23.346], [9.745, -0.09, 21.87], [9.745, 3.786, 23.347], [2.745, 1.343, 23.401], [6.245, 6.593, 23.399], [1.011, 9.091, 19.163], [0.996, 3.747, 21.39], [8.111, 4.2, 19.31], [0.917, 4.822, 17.724], [1.342, 6.774, 16.253], [2.37, 6.637, 13.607], [9.191, 1.257, 13.704], [7.993, 3.748, 21.391], [7.995, 2.492, 22.974], [9.831, 5.065, 19.882], [9.745, 1.345, 23.398], [2.744, 6.592, 23.397], [4.495, 1.021, 21.584], [9.745, 6.596, 23.398], [9.349, 7.34, 15.3], [9.268, 4.656, 15.952], [7.859, 9.464, 17.4], [7.993, 8.997, 21.386], [1.327, -0.331, 17.627], [10.242, 7.662, 18.462], [4.407, 9.86, 17.56], [2.492, 2.425, 18.867], [7.994, 6.272, 21.583], [4.26, 4.725, 17.99], [6.209, -0.381, 19.779], [10.044, 6.246, 16.923], [2.503, 4.992, 19.76], [0.613, 3.254, 14.008], [6.015, 9.229, 16.56], [6.244, -0.093, 21.874], [5.897, 7.792, 18.479], [9.536, 2.745, 18.956], [9.744, 9.036, 23.34], [0.996, 7.743, 22.97], [4.494, 8.994, 21.389], [0.996, 1.024, 21.583], [5.972, 5.856, 17.686], [2.962, 0.832, 17.541], [4.496, 3.745, 21.388], [6.246, 1.343, 23.4], [6.245, 9.034, 23.345], [4.495, 7.74, 22.972], [4.935, 2.218, 13.793], [7.994, 1.024, 21.582], [2.744, -0.093, 21.874], [0.907, 3.64, 19.313], [0.994, 6.273, 21.582], [0.535, 7.413, 14.013], [9.744, 5.158, 21.874], [4.496, 2.492, 22.972], [6.439, 0.034, 15.231], [7.769, 5.565, 14.324], [-0.077, 1.277, 15.956], [4.453, 7.518, 12.228], [10.03, 5.557, 13.353], [6.092, 2.895, 12.05], [2.851, -0.28, 19.754], [3.103, 0.945, 15.588], [4.537, 0.01, 13.603], [4.714, 1.992, 17.683], [7.948, 1.867, 16.555], [2.744, 7.726, 18.94], [4.151, 6.666, 16.678], [5.908, 2.508, 15.74], [8.141, 8.121, 19.261], [4.537, 8.621, 14.984], [8.034, 0.987, 18.714], [6.445, 7.274, 15.867], [9.09, 10.026, 15.416], [1.336, 1.006, 14.219]]}, "notes_on_the_results": {"known_limit": "Where our DFT code holds a lanthanide's 4f shell in the core, it uses pslibrary's PAW files with an added f projector. That projector was set by agreement with VASP, so a repeat in VASP isn't wholly independent. "}, "run_times": ["melt and quench of 2 cells with the learned potential PET-MAD, 64 runs (164 atoms): 1,916 to 7,999 s each on 4 vCPUs (AMD EPYC, Intel Xeon).", "r²SCAN relaxation in VASP, 128 runs (164 atoms): 861 to 7,116 s each on 16 vCPUs (AMD EPYC, Intel Xeon).", "HSE06 single point in VASP, 4 runs (164 atoms): 1,146 to 2,007 s each on 16 vCPUs (AMD EPYC)."]}